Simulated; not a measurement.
{"formula": "K2InVBr6", "space_group": "P-1", "property": "magnetic ordering temperature, exchange couplings and magnons", "method": {"name": "r²SCAN+U+rVV10 (U = 1 eV on V) fit to collinear orders' energies, with a classical Monte Carlo", "program": "The DFT code and UppASD 6.0.2", "known_error": "On oxides and fluorides with a U it was mostly too low, and came within a quarter of the measured ordering temperature for 7 of 9 in our first test but only 1 of 11 in a second, where it gave 0.1 to 2 times the measured one, and it was far too high for a ferromagnetic iodide."}, "notes": ["These values belong to the calculated collinear order, which may well not be the real one, and another order would have others.", "The couplings are from the energies of collinear orders, with the relaxed crystal held. 15 runs were made, in cells of up to 40 atoms. The k-meshes have 16 to 32 points.", "The Curie–Weiss temperature is much rougher than an ordering temperature, and can have the wrong sign where couplings compete.", "With the same couplings, quantum spins S would have mean-field and Curie–Weiss temperatures (S + 1)/S times as large as these classical ones.", "With a U the couplings and magnons may still be too strong. Classical spins order too low, which can hide that in the temperature.", "The remaining notes are on the crystal's structure and ground state.", "In our tests on five chlorides and bromides, the gap in r²SCAN with a U was up to 1.5 eV too narrow.", "r²SCAN+U+rVV10 can choose the wrong magnetic order, or give one to a crystal that really has none.", "With a U, an order of the d orbitals can distort a crystal far more than it really does."], "caution": "Some of these results are doubtful; see the notes after them.", "structure": {"cell": {"a": 7.178, "b": 7.531, "c": 7.838, "alpha": 93.64, "beta": 116.57, "gamma": 116.34}, "sites": [["K", "2i", 0.465, 0.2216, 0.7254], ["In", "1a", 0, 0, 0], ["V", "1g", 0, 0.5, 0.5], ["Br", "2i", 0.0602, 0.7898, 0.3288], ["Br", "2i", 0.1668, 0.3645, 0.339], ["Br", "2i", 0.4347, 0.7505, 0.8118]], "relaxed_in": "r²SCAN+U+rVV10 (U = 1 eV on V)", "starting_structure": "a calculated one from the Alexandria database"}, "values": {"neel_temperature_K": null}, "ground_state": {"method": "r²SCAN+U+rVV10", "program": "dft", "energy_above_hull_meV_per_atom": 122, "magnetic_order": "antiferromagnetic"}, "notes_on_the_results": {"notes": ["The fit is too poor for any of the figures below to be given as a value. Such a misfit comes from couplings of more than two spins, from orbitals that are filled differently in different orders, or from longer couplings than could be fitted.", "They are fitted to E = −Σ J e·e over pairs of unit vectors, so a positive J favours parallel spins. There are 6 couplings, out to 8.0 Å, which take in those of longer bonds. Of the couplings, 4 are too small to tell from none, and taken as none. The fit misses the energies by 2.0 meV per spin, where those energies span 10 meV per spin. The spins are V 2.0 μB, by the orders' net moments.", "The chief couplings in meV, each with the first atom's number of such neighbours and how their spins lie: V–V −2.51 (2 at 7.18 Å, parallel), −2.32 (2 at 7.99 Å, opposed).", "All of one atom's couplings add up to: V −0.39 meV. In such a sum each counts as positive where it favours this order. In the model, parallel spins lie 4.6 meV per spin above this order, with the structure held.", "Cooled in UppASD, the model ends in a spiral or canted state, 5.0 meV per spin below this order. In that state the V–V pairs at 7.18 Å that are parallel in this order have a mean cosine of −1.00.", "In a classical Monte Carlo (UppASD) the cooled state orders at 16 K, against 37 K in mean field. That state isn't the collinear order that was calculated. In one direction its order has next to no stiffness, since its layers or chains are hardly coupled or since couplings cancel, and a lone layer or chain of such spins never quite orders. So the Monte Carlo's figure is only an estimate: the temperature at which the order spreads across the finite sample that was simulated, or across one of its layers. Whether and where the real crystal orders would depend on its anisotropy and on quantum fluctuations, which are left out. The Curie–Weiss temperature is −37 K for these classical spins.", "The remaining notes are on the crystal's structure and ground state.", "The crystal's relaxation began in space group R3 with 10 atoms in the primitive cell, and didn't keep that symmetry."]}, "run_times": {"this_property": ["r²SCAN+U+rVV10 single point, 15 runs (spin-polarised): from 30 s (20 atoms, 32 k-points) to 2.1 min (40 atoms, 16 k-points) on 16 vCPUs, summing to 16 min.", "UppASD, classical Heisenberg Monte Carlo temperature scan with the model's ground state (2 spins and 4 couplings per cell, supercells of some thousands of spins): 59 s on 16 vCPUs (AMD EPYC).", "Together these used 4.6 vCPU-hours."]}}